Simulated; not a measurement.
{"formula": "Ba2Pd4PtSn3", "space_group": "P-4m2", "property": "band gap", "method": {"name": "HSE06, without phonons or spin–orbit coupling", "program": "dft", "known_error": "In our tests HSE06 closed several narrow gaps, of up to 0.3 eV, and an optical one of 0.75 eV. A zero can also be false where the real crystal has a lower symmetry."}, "structure": {"cell": {"a": 4.624, "c": 11.029}, "sites": [["Ba", "2g", 0, 0.5, 0.2603], ["Pd", "1a", 0, 0, 0], ["Pd", "1b", 0.5, 0.5, 0], ["Pd", "2g", 0, 0.5, 0.634], ["Pt", "1c", 0.5, 0.5, 0.5], ["Sn", "1d", 0, 0, 0.5], ["Sn", "2g", 0, 0.5, 0.879]], "relaxed_in": "r²SCAN", "starting_structure": "a calculated one from the Alexandria database"}, "values": {"band_gap_eV": 0.0, "band_gap_with_spin_orbit_eV": null}, "ground_state": {"method": "r²SCAN", "program": "dft", "energy_above_hull_meV_per_atom": 96, "band_gap_eV": 0.0, "band_gap_with_spin_orbit_eV": 0.0, "magnetic_order": "none"}, "notes_on_the_results": {"notes": ["HSE06 with spin–orbit coupling wasn't run, since so plain a metal would have no gap with it either."]}, "run_times": {"this_property": ["HSE06 single point with band energies (10 atoms, 64 k-points, bands at 4 k-points): 22 s on 16 vCPUs (AMD EPYC)."]}}